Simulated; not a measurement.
{"formula": "BaAu2GeS4", "space_group": "I222", "property": "electric field gradients and quadrupole couplings", "method": {"name": "r²SCAN+rVV10", "program": "dft", "known_error": "These runs use's own PAW data, which differ from the ground state's."}, "notes": ["The gradients are for atoms at rest. Vzz is the tensor's principal value of largest size. A coupling is the size of eQVzz/h, for the isotope's tabulated quadrupole moment Q (Stone, IAEA, INDC(NDS)-0833, 2021).", "Spin–orbit coupling is left out, which can move the gradients at and beside Au. In our tests it moved some heavy elements' by next to nothing, and Bi's in Bi₂Se₃ by over half."], "caution": "Some of these results are doubtful; see the notes after them.", "values": {"sites": {"Ba": {"Vzz_1e21_V_per_m2": -7.6, "asymmetry": 0.69, "isotope": "137Ba", "quadrupole_coupling_size_MHz": 43.4, "highest_NQR_line_MHz": 23.4}, "Au": {"Vzz_1e21_V_per_m2": -45.4, "asymmetry": 0.02, "Vzz_axis": "towards a neighbouring S", "isotope": "197Au", "quadrupole_coupling_size_MHz": 601, "highest_NQR_line_MHz": 301}, "Ge": {"Vzz_1e21_V_per_m2": -0.042, "asymmetry": 0.49, "isotope": "73Ge", "quadrupole_coupling_size_MHz": 0.199, "highest_NQR_line_MHz": 0.032}, "S": {"Vzz_1e21_V_per_m2": -12.7, "asymmetry": 0.88, "isotope": "33S", "quadrupole_coupling_size_MHz": 21.3, "highest_NQR_line_MHz": 12.0}}}, "structure": {"cell": {"a": 6.365, "b": 7.697, "c": 8.048}, "sites": [["Ba", "2a", 0, 0, 0], ["Au", "4j", 0, 0.5, 0.1805], ["Ge", "2c", 0, 0, 0.5], ["S", "8k", 0.1976, 0.1696, 0.6636]], "relaxed_in": "r²SCAN+rVV10", "starting_structure": "a calculated one, made by putting other elements into a structure from the Materials Project or the Crystallography Open Database and relaxing it with the learned potential PET-OMat"}, "ground_state": {"method": "r²SCAN+rVV10", "program": "dft", "energy_above_hull_meV_per_atom": 16, "magnetic_order": "none"}, "notes_on_the_results": {"notes": ["Among the atoms of Au, Vzz lies along 2 different directions.", "By Löwdin's projections in the DFT code, Au's d orbitals hold 9.69 electrons, and dxy + dx²−y² − (dxz + dyz)/2 − dz² is +0.21, with z along the axis of Vzz. These counts move charge from anions to cations, so they compare only between sites with like neighbours, and to about 0.03 electron. A positive imbalance makes Vzz more positive, but uneven p orbitals, which aren't counted, often outweigh it.", "The gradient at Au is less sure than the known error says. Those of linear gold(I) were 11 to 38% too small, and those of square-planar gold(III) up to 1.9 mm/s off, most of all where the measured one is near zero.", "Where the asymmetry is near 1, Vzz's sign and axis say little.", "The remaining notes are on the crystal's structure and ground state.", "The crystal lies 16 meV per atom above another structure of this formula, one built by analogy with a form of BaAu₂SnS₄, in space group C222_1.", "At its size, the gap in r²SCAN+rVV10 is typically 20 to 40% too narrow, by our tests, and can be under half the real one."]}, "run_times": {"this_property": ["r²SCAN+rVV10 single point with electric field gradients (8 atoms, 192 k-points): 33 s on 4 vCPUs (Intel Xeon).", "r²SCAN+rVV10 single point (8 atoms, 192 k-points): 21 s on 4 vCPUs (AMD EPYC).", "Together these used 3.6 vCPU-minutes."]}}